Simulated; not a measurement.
{"material": "amorphous Si₀.₇Hf₀.₃O₁.₇₁N₀.₁₉ on GaN", "family": "amorphous insulators on GaN and silicon carbide", "design": {"channel": "GaN", "host": "Si", "guest": "Hf", "share": 0.3, "nitrogen": 0.1}, "what": "one cell of amorphous Si₀.₇Hf₀.₃O₁.₇₁N₀.₁₉", "formula": "Hf12N8O68Si28", "method": "Quenched from the melt with the learned potential PET-MAD, which also gave the vibrations, and relaxed with its cell in r²SCAN (our DFT code). The gap with vibrations is from one snapshot, so its difference from the gap at rest is noisy. A gap is at Γ. It passes over one filled level for every 20 anions, and up to as many empty ones that are spread over fewer than ten atoms. The optical permittivity is from r²SCAN in VASP.", "check_against_measurements": {"summary": "Barriers for holes were compared with 18 photoemission values from three groups, mostly of simple oxides on GaN. A change of insulator within one group's values was 0.63 eV off, against 1.03 eV for predicting no change, but among the metal oxides alone it was hardly better than predicting no change. Barriers for electrons failed the same check (1.6 eV off, no better than no change), and oxynitrides, the interface's own dipole and the other properties are unchecked.", "properties": {"barrier for holes": {"bar": "missed, with an error in a change of 0.63 eV, where 0.5 was allowed and predicting no change gives 1.03", "least_change_taken_as_resolved": "0.65 eV"}}, "failed": {"barrier for electrons": "an error in a change of 1.63 eV, against a bar of 0.50 and 1.60 for predicting no change"}}, "known_limit": "Against 12 measured cases on GaN and SiC, ten of this method's conduction edges were within about 0.8 eV, as often high as low. MgO's was about 3 eV too low, and that of an oxide of Al and Ti 1.5 eV too high. So a change in the barrier for electrons between insulators was no better than predicting none.", "caveats": ["By our own rule, a cell is partly crystallised if its cations' strongest Bragg peak is over half a perfect crystal's. Glassy ones have 0.15 to 0.4 of it, and some lie between.", "The hybrid's gaps of these glasses can miss those of real films by about 2 eV either way. Silica's is 9.9 eV against a measured 8.9 (Afanas'ev and Stesmans, 2000), and MgO's barriers on GaN are 2.3 eV for holes and 0.1 for electrons, against a measured 1.2 and 2.8 (Supardan and colleagues, 2019)."], "quench_ps": 13.8, "partly_crystallised": false, "density_g_cm3": 3.999, "optical_permittivity_zz": 2.652, "gap_ev": {"r2scan": 5.047, "hse06": 6.047, "dielectric_dependent_pbe0": 7.998, "dielectric_dependent_pbe0_with_vibrations": 7.778}, "cations": {"Hf": {"anions_around": 5.667, "median_bond_angstrom": 2.07}, "Si": {"anions_around": 3.964, "median_bond_angstrom": 1.626}}, "largest_force_left_ev_angstrom": 0.057, "structure_from_learned_potential": {"lattice_angstrom": [[11.963, 0.0, 0.0], [0.0, 11.963, 0.0], [0.0, 0.0, 11.963]], "sites_fractional": [["O", 0.2079, 0.7647, 0.289], ["Hf", 0.0057, 0.5387, 0.4736], ["N", 0.5095, 0.4111, 0.8091], ["O", 0.488, 0.6292, 0.8765], ["Si", 0.785, 0.331, 0.8909], ["O", 0.5007, 0.2592, 0.9845], ["Si", 0.2115, 0.6872, 0.0298], ["O", 0.2268, 0.9921, 0.7393], ["Si", 0.418, 0.514, 0.851], ["O", 0.7994, 0.8112, 0.6983], ["O", 0.9492, 0.9914, 0.6941], ["Si", 0.5787, 0.4113, 0.4693], ["O", 0.5478, 0.0597, 0.1028], ["Si", 0.7548, 0.7863, 0.0796], ["O", 0.3929, 0.4206, 0.1653], ["O", 0.8945, 0.7871, 0.0616], ["Si", 0.5996, 0.8868, 0.3685], ["Si", 0.5222, 0.1644, 0.5533], ["N", 0.5347, 0.4145, 0.3341], ["Si", 0.9039, 0.1656, 0.0222], ["O", 0.858, 0.0468, 0.2519], ["O", 0.4297, 0.0895, 0.4924], ["O", 0.7349, 0.9129, 0.1165], ["O", 0.2704, 0.801, 0.0766], ["O", 0.9282, 0.3589, 0.4991], ["Si", 0.8719, 0.9059, 0.7654], ["O", 0.7259, 0.8502, 0.4033], ["O", 0.0097, 0.3452, 0.6999], ["Si", 0.238, 0.8785, 0.668], ["O", 0.6542, 0.2237, 0.2529], ["O", 0.6704, 0.6921, 0.5629], ["Si", 0.0629, 0.8144, 0.5119], ["O", 0.4941, 0.4475, 0.5692], ["O", 0.2689, 0.6682, 0.9091], ["O", 0.5898, 0.0101, 0.3115], ["O", 0.3455, 0.5479, 0.3395], ["O", 0.5086, 0.8869, 0.4686], ["Hf", 0.7419, 0.5717, 0.8986], ["Si", 0.6, 0.6826, 0.2445], ["N", 0.6905, 0.4153, 0.9702], ["O", 0.312, 0.1286, 0.8913], ["Si", 0.8521, 0.7963, 0.3979], ["Si", 0.084, 0.3385, 0.0234], ["O", 0.4684, 0.2446, 0.65], ["Hf", 0.7085, 0.0771, 0.1822], ["Hf", 0.4345, 0.0492, 0.2313], ["Si", 0.4438, 0.4991, 0.2609], ["O", 0.0849, 0.6823, 0.4862], ["O", 0.9281, 0.8351, 0.5026], ["O", 0.3141, 0.9124, 0.5627], ["O", 0.6739, 0.2548, 0.8472], ["Hf", 0.4602, 0.0993, 0.9595], ["O", 0.9531, 0.0419, 0.0332], ["O", 0.8815, 0.2307, 0.8992], ["Si", 0.9611, 0.7425, 0.9493], ["Hf", 0.6892, 0.1084, 0.7513], ["O", 0.9101, 0.6231, 0.9001], ["O", 0.3292, 0.5414, 0.7509], ["O", 0.5081, 0.6004, 0.193], ["O", 0.6926, 0.6204, 0.7552], ["Hf", 0.9938, 0.5006, 0.7864], ["Hf", 0.8201, 0.3804, 0.6365], ["O", 0.9922, 0.2562, 0.076], ["Si", 0.3908, 0.9592, 0.4656], ["Si", 0.5266, 0.3661, 0.6768], ["N", 0.2022, 0.3451, 0.0822], ["N", 0.3045, 0.768, 0.7288], ["O", 0.5713, 0.263, 0.4572], ["O", 0.1848, 0.9596, 0.9483], ["O", 0.6257, 0.6276, 0.3651], ["O", 0.7151, 0.6964, 0.176], ["O", 0.6566, 0.3445, 0.6451], ["O", 0.704, 0.4761, 0.4885], ["Si", 0.2919, 0.4491, 0.077], ["Hf", 0.4477, 0.781, 0.8252], ["N", 0.829, 0.4326, 0.8049], ["O", 0.7776, 0.1728, 0.0673], ["O", 0.0581, 0.5307, 0.3191], ["O", 0.4341, 0.2059, 0.2781], ["O", 0.1144, 0.9529, 0.2195], ["Si", 0.5801, 0.3398, 0.916], ["O", 0.0707, 0.1948, 0.5724], ["Hf", 0.9535, 0.9432, 0.1744], ["Hf", 0.2005, 0.6049, 0.2833], ["O", 0.5511, 0.8057, 0.2695], ["Si", 0.2438, 0.6467, 0.7751], ["N", 0.2321, 0.5784, 0.1156], ["Si", 0.2932, 0.9186, 0.0171], ["O", 0.5534, 0.0676, 0.8317], ["O", 0.9144, 0.5324, 0.6293], ["O", 0.1171, 0.6105, 0.7538], ["O", 0.1242, 0.9012, 0.4301], ["Si", 0.0465, 0.327, 0.5653], ["O", 0.8302, 0.2103, 0.6826], ["O", 0.7104, 0.7248, 0.9675], ["Si", 0.5461, 0.2725, 0.3092], ["O", 0.0825, 0.7178, 0.9994], ["O", 0.8377, 0.6535, 0.4243], ["O", 0.9125, 0.8155, 0.2825], ["O", 0.404, 0.9036, 0.9333], ["Si", 0.7126, 0.6137, 0.4646], ["O", 0.5777, 0.8088, 0.7303], ["O", 0.7798, 0.9905, 0.8183], ["Hf", 0.9884, 0.1504, 0.7125], ["O", 0.0948, 0.1384, 0.8392], ["O", 0.626, 0.0942, 0.5985], ["Si", 0.2032, 0.0598, 0.8549], ["O", 0.9494, 0.8372, 0.8548], ["O", 0.3378, 0.0192, 0.0963], ["O", 0.0433, 0.4178, 0.9243], ["Si", 0.1955, 0.8979, 0.3143], ["O", 0.3582, 0.4649, 0.9591], ["O", 0.1237, 0.4301, 0.5278], ["Si", 0.6859, 0.7382, 0.6896], ["O", 0.1132, 0.8384, 0.6345], ["N", 0.3266, 0.9586, 0.3378]]}, "structure_after_r2scan": {"lattice_angstrom": [[11.846, 0.006, -0.115], [0.006, 11.568, -0.044], [-0.115, -0.044, 12.51]], "sites_fractional": [["O", 0.194, 0.7602, 0.283], ["Hf", 0.0053, 0.534, 0.4745], ["N", 0.5051, 0.4124, 0.8063], ["O", 0.4907, 0.6413, 0.8637], ["Si", 0.7833, 0.3311, 0.8852], ["O", 0.505, 0.2606, 0.9812], ["Si", 0.2102, 0.6848, 0.0306], ["O", 0.2338, 0.0007, 0.7334], ["Si", 0.4185, 0.5196, 0.8543], ["O", 0.8091, 0.8032, 0.6979], ["O", 0.9561, 0.9845, 0.7036], ["Si", 0.5695, 0.4138, 0.4755], ["O", 0.548, 0.0635, 0.1092], ["Si", 0.75, 0.7862, 0.078], ["O", 0.3886, 0.4118, 0.1706], ["O", 0.8904, 0.7829, 0.0627], ["Si", 0.5998, 0.8882, 0.3646], ["Si", 0.517, 0.1623, 0.5569], ["N", 0.523, 0.4151, 0.3463], ["Si", 0.9036, 0.1706, 0.0268], ["O", 0.8564, 0.0487, 0.2561], ["O", 0.4245, 0.0892, 0.4922], ["O", 0.7364, 0.9165, 0.1193], ["O", 0.2687, 0.8023, 0.0794], ["O", 0.9243, 0.3507, 0.5073], ["Si", 0.8757, 0.9005, 0.7698], ["O", 0.7277, 0.852, 0.3989], ["O", 0.0111, 0.3441, 0.6983], ["Si", 0.2442, 0.8824, 0.6641], ["O", 0.6549, 0.2318, 0.266], ["O", 0.6723, 0.6961, 0.558], ["Si", 0.0652, 0.8192, 0.5099], ["O", 0.4891, 0.4528, 0.5732], ["O", 0.2645, 0.6733, 0.9138], ["O", 0.5888, 0.0146, 0.3103], ["O", 0.3366, 0.5499, 0.3328], ["O", 0.5105, 0.8838, 0.4604], ["Hf", 0.736, 0.5771, 0.8893], ["Si", 0.602, 0.68, 0.2428], ["N", 0.6912, 0.4194, 0.9603], ["O", 0.3218, 0.128, 0.8885], ["Si", 0.8554, 0.7977, 0.3963], ["Si", 0.0973, 0.3335, 0.0005], ["O", 0.4626, 0.2449, 0.6487], ["Hf", 0.7086, 0.0878, 0.1868], ["Hf", 0.4306, 0.0442, 0.228], ["Si", 0.4372, 0.4958, 0.2632], ["O", 0.0824, 0.6821, 0.4885], ["O", 0.9299, 0.8458, 0.4966], ["O", 0.3212, 0.9062, 0.5613], ["O", 0.6695, 0.2524, 0.8429], ["Hf", 0.4656, 0.0954, 0.9642], ["O", 0.9485, 0.0413, 0.0427], ["O", 0.8746, 0.2254, 0.9052], ["Si", 0.9579, 0.7415, 0.9546], ["Hf", 0.6833, 0.1018, 0.7526], ["O", 0.9057, 0.622, 0.9007], ["O", 0.3174, 0.5376, 0.7665], ["O", 0.5069, 0.5941, 0.1979], ["O", 0.6877, 0.6204, 0.7477], ["Hf", 0.992, 0.5049, 0.7813], ["Hf", 0.8184, 0.3779, 0.6388], ["O", 0.0027, 0.2629, 0.063], ["Si", 0.3892, 0.9547, 0.4618], ["Si", 0.5225, 0.3698, 0.6775], ["N", 0.2237, 0.3309, 0.0443], ["N", 0.3087, 0.7742, 0.7358], ["O", 0.568, 0.261, 0.4645], ["O", 0.192, 0.9549, 0.9357], ["O", 0.6346, 0.6298, 0.3597], ["O", 0.7103, 0.6928, 0.1681], ["O", 0.6533, 0.3461, 0.6495], ["O", 0.6979, 0.4758, 0.4912], ["Si", 0.3033, 0.4442, 0.07], ["Hf", 0.4596, 0.7984, 0.8187], ["N", 0.8281, 0.4321, 0.8006], ["O", 0.7824, 0.1869, 0.0809], ["O", 0.0545, 0.5214, 0.3262], ["O", 0.4321, 0.2005, 0.2858], ["O", 0.1086, 0.9579, 0.2251], ["Si", 0.5785, 0.342, 0.9098], ["O", 0.0704, 0.1838, 0.5816], ["Hf", 0.9472, 0.9415, 0.1784], ["Hf", 0.1904, 0.5963, 0.2715], ["O", 0.5511, 0.8071, 0.2661], ["Si", 0.2407, 0.6549, 0.7853], ["N", 0.2288, 0.5696, 0.1104], ["Si", 0.2951, 0.9175, 0.0145], ["O", 0.5551, 0.0536, 0.8403], ["O", 0.9145, 0.5332, 0.6293], ["O", 0.1113, 0.6261, 0.7593], ["O", 0.1276, 0.9029, 0.4282], ["Si", 0.046, 0.32, 0.5695], ["O", 0.8284, 0.2044, 0.6911], ["O", 0.7035, 0.7301, 0.9663], ["Si", 0.5431, 0.2703, 0.3215], ["O", 0.0789, 0.7164, 0.0063], ["O", 0.8418, 0.6515, 0.4283], ["O", 0.9126, 0.8094, 0.2839], ["O", 0.4114, 0.9011, 0.9427], ["Si", 0.7135, 0.6154, 0.4628], ["O", 0.584, 0.8199, 0.7187], ["O", 0.78, 0.9853, 0.8172], ["Hf", 0.9913, 0.1488, 0.7177], ["O", 0.1008, 0.1435, 0.841], ["O", 0.6184, 0.0874, 0.6055], ["Si", 0.2108, 0.0608, 0.8498], ["O", 0.9497, 0.8382, 0.8638], ["O", 0.3347, 0.0223, 0.0937], ["O", 0.0513, 0.4167, 0.9087], ["Si", 0.1908, 0.8974, 0.3141], ["O", 0.3885, 0.4809, 0.9729], ["O", 0.1244, 0.4233, 0.5304], ["Si", 0.6883, 0.7392, 0.6812], ["O", 0.1183, 0.8448, 0.6271], ["N", 0.3256, 0.9539, 0.3372]]}, "run_times": ["r²SCAN and HSE06 on the channel's crystal in our DFT code (4 atoms): 11 s on 16 vCPUs (Intel Xeon).", "melt, quench and vibrations of the glass with PET-MAD, 6 runs (116 atoms): 943 to 2,788 s each on 4 vCPUs (AMD EPYC, Intel Xeon).", "r²SCAN relaxation of the glass in our DFT code, 6 runs (116 atoms): 164 to 532 s each on 16 vCPUs (AMD EPYC, Intel Xeon).", "levels of the glass in our DFT code, once with HSE06 and twice with dielectric-dependent PBE0, 6 runs (116 atoms): 365 to 622 s each on 16 vCPUs (AMD EPYC, Intel Xeon).", "melt and quench of the insulator on the channel with PET-MAD, 10 runs (293 atoms): 816 to 1,824 s each on 16 vCPUs (AMD EPYC, Intel Xeon).", "r²SCAN relaxation of the stack in our DFT code, 10 runs (383 atoms): 462 to 1,471 s each on 16 vCPUs (Intel Xeon)."]}